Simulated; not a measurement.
{"formula": "As", "space_group": "R-3m", "property": "formation and cohesive energy", "units": {"cohesive energy": "eV per atom"}, "notes": ["The measured volume is a single paper's, mostly at room temperature, and other papers' can differ from it by 1 or 2%.", "These energies are for 0 K, without zero-point motion, and without spin–orbit coupling unless their method names it.", "The starting structure is a measured one from the Crystallography Open Database, with 2 atoms in the primitive cell.", "A method without structure_from relaxed the crystal itself. Its time sums all of its runs on this crystal, with any search of magnetic orders. A method with structure_from starts from that ground state, whose runs its time leaves out, and so does one with relaxed_again_from, which then relaxes the crystal by its own method. Runs on elements and free atoms, which many crystals share, are mostly left out too. Machines differ, so like runs' times can differ severalfold. K-points are counted before symmetry."], "calculated": {"meta-GGAs": [{"method": "r²SCAN", "program": "our DFT code", "caution": "Some of these results are doubtful; see the notes after them.", "values": {"cohesive energy": 2.87}, "volume_above_measured_percent": 32.2, "vCPU_hours": 0.13, "longest_run": "Our DFT code, r²SCAN relaxation (2 atoms, 2,048 k-points, 13 steps): 40 s on 4 vCPUs (AMD EPYC)", "notes_on_the_results": {"notes": ["Its relaxation moved far from the starting structure, so its bonding may differ from the real crystal's.", "Its layers, chains or molecules are all but unbound in this functional, so its volume probably depends on where the relaxation stopped."]}}, {"method": "r²SCAN", "program": "VASP 6.6.1", "caution": "Some of these results are doubtful; see the notes after them.", "values": {"cohesive energy": 2.86}, "volume_above_measured_percent": 32.5, "notes_on_the_results": {"notes": ["Its relaxation moved far from the starting structure, so its bonding may differ from the real crystal's.", "Its layers, chains or molecules are all but unbound in this functional, so its volume probably depends on where the relaxation stopped."]}}, {"method": "r²SCAN+rVV10", "program": "our DFT code", "values": {"cohesive energy": 3.06}, "volume_above_measured_percent": 1.9, "vCPU_hours": 0.33, "longest_run": "Our DFT code, r²SCAN+rVV10 relaxation (2 atoms, 2,048 k-points, 20 steps): 74 s on 4 vCPUs (AMD EPYC)"}]}}